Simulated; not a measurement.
{"formula": "C14H28Eu2N4O24", "space_group": "P-1", "property": "band gap", "method": {"name": "HSE06, without phonons or spin–orbit coupling", "program": "dft", "known_error": "We have no test on trivalent europium, whose empty 4f level may set the gap, and in our tests on three chalcogenides of divalent europium, whose gaps start from 4f levels, HSE06 was 1 to 1.5 eV narrower than the measured gap."}, "notes": ["HSE06 with spin–orbit coupling isn't set up here for magnets.", "Spin–orbit coupling, which is left out, splits a partly filled f shell, and may change this gap markedly.", "Coordinates of k are in the reciprocal axes of the conventional cell.", "The remaining notes are on the crystal's structure and ground state.", "r²SCAN puts Eu's filled 4f levels too high, which narrows the gap of a compound of divalent Eu or closes it, and its volume can be 5% too small. It also binds trivalent Eu too weakly, by about 0.6 eV for each Eu atom beyond its usual error, in our test against measurement.", "r²SCAN+rVV10 can choose the wrong magnetic order, or give one to a crystal that really has none."], "caution": "The crystal's structure or ground state is in some doubt; see the notes after the results.", "structure": {"cell": {"a": 5.982, "b": 9.302, "c": 13.443, "alpha": 67.9, "beta": 80.92, "gamma": 76.39}, "sites": [["N", "2i", 0.0557, 0.1465, 0.4423], ["N", "2i", 0.4029, 0.4641, 0.105], ["H", "2i", 0.0234, 0.9954, 0.1262], ["H", "2i", 0.1006, 0.2283, 0.1474], ["H", "2i", 0.011, 0.1766, 0.812], ["H", "2i", 0.3057, 0.1271, 0.2167], ["H", "2i", 0.3112, 0.7153, 0.8533], ["H", "2i", 0.3385, 0.0715, 0.5324], ["H", "2i", 0.405, 0.8429, 0.3399], ["H", "2i", 0.3856, 0.6491, 0.325], ["H", "2i", 0.5155, 1.0614, 0.8403], ["H", "2i", 0.3766, 0.1746, 0.9587], ["H", "2i", 0.4624, 0.7423, 0.1383], ["H", "2i", 0.6752, 0.9687, 0.2121], ["H", "2i", 0.4323, 0.4696, 0.7204], ["H", "2i", 0.494, 0.7082, 0.4436], ["Eu", "2i", 0.1645, 0.4052, 0.296], ["C", "2i", 0.0655, 0.6711, 0.0521], ["C", "2i", 0.1048, 0.4431, 0.5293], ["C", "2i", 0.1323, 0.8919, 0.5746], ["C", "2i", 0.1876, 0.0398, 0.5174], ["C", "2i", 0.2964, 0.5815, 0.0237], ["C", "2i", 0.2873, 0.7631, 0.6526], ["C", "2i", 0.395, 0.6178, 0.9185], ["O", "2i", -0.001, 0.3673, 0.8487], ["O", "2i", 0.0302, 0.0743, 0.8047], ["O", "2i", 0.0478, 0.2254, 0.0219], ["O", "2i", 0.1117, 0.424, 0.6258], ["O", "2i", 0.1664, 0.2114, 0.2138], ["O", "2i", 0.2167, 0.6347, 0.701], ["O", "2i", 0.2548, 0.378, 0.4745], ["O", "2i", 0.3586, 0.7539, 0.4018], ["O", "2i", 0.4113, 0.595, 0.271], ["O", "2i", 0.5067, 0.976, 0.2165], ["O", "2i", 0.4782, 0.7871, 0.663], ["O", "2i", 0.4669, 0.8382, 0.0748]], "relaxed_in": "r²SCAN+rVV10", "starting_structure": "a measured one from the Crystallography Open Database"}, "values": {"band_gap_eV": 3.21, "gap_type": "direct", "valence_top_at": "zone-boundary point k = (0.5, 0, 0.5)", "conduction_bottom_at": "zone-boundary point k = (0.5, 0, 0.5)", "least_direct_gap_eV": 3.21, "band_gap_with_spin_orbit_eV": null}, "ground_state": {"method": "r²SCAN+rVV10", "program": "dft", "energy_above_hull_meV_per_atom": 112, "band_gap_eV": 0.68, "magnetic_order": "antiferromagnetic", "kind_of_order_is_decided_in_this_method": false}, "notes_on_the_results": {"notes": ["The conduction bands are as low at the zone-boundary point k = (0.5, 0.5, 0), to within 0.01 eV.", "The remaining notes are on the crystal's structure and ground state.", "The crystal's relaxation moved far from the starting structure.", "Its volume ends 8% smaller and its cell's b ends 7% shorter than in the measured structure from which it began.", "Its Eu has a moment of about 6 μB, which marks it as trivalent, or nearly so. The real trivalent ion has no moment in its ground state, since its orbital moment, which is left out here, cancels its spin. r²SCAN+rVV10 also puts its one empty majority-spin 4f level at or just above the Fermi level, which closes any real gap or makes it far too narrow.", "The magnetic order is undecided, since the lowest states are too close to rank with confidence.", "The gap depends on the order: in r²SCAN+rVV10 and on the same k-points, another state, with a net moment of 6.0 μB per formula unit, has a gap that is 0.06 eV narrower."]}, "run_times": {"this_property": ["HSE06 single point with band energies (72 atoms, 16 k-points, bands at 5 k-points, spin-polarised): 2.9 min on 32 vCPUs (AMD EPYC)."]}}